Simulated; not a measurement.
{"formula": "Ba2Sn3Sb6", "space_group": "Pnma", "property": "Bader charges", "method": {"name": "r²SCAN+rVV10, with Bader's analysis of the density", "program": "our DFT code", "known_error": "In our tests on over 100 crystals, our DFT code's and VASP's mean charges of an element differed by 0.01 e in the median, and by about 0.3 e at most, in perchlorates, where our DFT code's match a calculation with all the electrons."}, "notes": ["Sites are numbered by element in the order of the structure's list, and are given only where an element's atoms differ by 0.05 e or more.", "A Bader charge is not an oxidation state: in a salt it's usually smaller, and in an alloy it also counts how the atoms share the space.", "Our own script averages the atoms' charges, and gives any maximum of the density on a bond between two like atoms of a non-metal or metalloid to those atoms.", "The values leave out spin–orbit coupling."], "caution": "The crystal's structure or ground state is in some doubt; see the notes after the results.", "values": {"mean_charges_e": {"Ba": 1.28, "Sn": 0.25, "Sb": -0.55}, "charges_of_unlike_sites_e": {"Sn1": 0.22, "Sn2": 0.33, "Sn3": 0.2, "Sb1": -0.6, "Sb2": -0.61, "Sb3": -0.62, "Sb4": -0.47, "Sb5": -0.64, "Sb6": -0.36}, "mean_basin_volumes_Å3": {"Ba": 29.0, "Sn": 30.1, "Sb": 37.0}}, "structure": {"cell": {"a": 13.459, "b": 4.434, "c": 24.806}, "sites": [["Ba", "4c", 0.0492, 0.25, 0.0794], ["Ba", "4c", 0.1305, 0.25, 0.3907], ["Sn", "4c", 0.0423, 0.25, 0.2504], ["Sn", "4c", 0.196, 0.25, 0.733], ["Sn", "4c", 0.3203, 0.25, 0.0973], ["Sb", "4c", 0.0662, 0.25, 0.6439], ["Sb", "4c", 0.1605, 0.25, 0.9214], ["Sb", "4c", 0.3032, 0.25, 0.4966], ["Sb", "4c", 0.348, 0.25, 0.3012], ["Sb", "4c", 0.3851, 0.25, 0.6849], ["Sb", "4c", 0.4301, 0.25, 0.9969]], "relaxed_in": "r²SCAN+rVV10", "starting_structure": "a measured one from the Crystallography Open Database"}, "ground_state": {"method": "r²SCAN+rVV10", "program": "our DFT code", "energy_above_hull_meV_per_atom": 0, "magnetic_order": "none"}, "notes_on_the_results": {"notes": ["The remaining notes are on the crystal's structure and ground state.", "The ground state's band edges weren't searched for again with spin–orbit coupling, so its gap with that may be too wide.", "In r²SCAN+rVV10, a gap as narrow as this crystal's is often half the real one, or less."]}, "run_times": {"this_property": ["Our DFT code, r²SCAN+rVV10 single point with Bader charges (44 atoms, 24 k-points): 90 s on 16 vCPUs (AMD EPYC)."]}}